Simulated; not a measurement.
{"formula": "Sc2CO", "space_group": "R-3m", "property": "optical response and colour of a metal", "method": {"name": "r²SCAN", "program": "dft", "known_error": "In our tests on 21 metals, its reflectance near 633 nm missed the measured one by 4 percentage points in the median, but by 19 to 28 in copper, TiN and AuAl₂, and in an earlier test by 38 in VN."}, "notes": ["The spectrum is that of independent particles, without local fields or spin–orbit coupling. The free electrons' damping isn't calculated, but taken as 0.1 eV. The transitions between bands are smeared by 0.1 eV, and their lifetimes, which would smooth peaks and dips, are left out.", "A reflectance is a flat surface's at normal incidence, and the colour is that of its mirror reflection in daylight. They and ε are means over polarisations. The film is free-standing and has that mean ε, and the sunlight is AM1.5G. The sphere is far smaller than the wavelength, and a value for a range is a mean over photon energy."], "caution": "Some of these results are doubtful; see the notes after them.", "values": {"unscreened_plasma_energy_of_free_electrons_eV": null, "polarisation_of_plasmon_and_onset": "none, as they are those of the mean ε", "lowest_plasmon_eV": null, "interband_onset_eV": 0.46, "reflectance_percent": {"450 nm": 33, "550 nm": 34, "633 nm": 33, "650 nm": 33}, "permittivity_at_633_nm": {"ε1": 8.9, "ε2": 7.5}, "interband_ε2": {"0.5 eV": 1.9, "0.75 eV": 7.0, "1 eV": 6.6, "1.25 eV": 7.8, "1.5 eV": 7.7, "2 eV": 7.5, "3 eV": 6.5, "5 eV": 7.2}, "colour_CIELAB": {"L*": 65, "a*": -3, "b*": 1, "C*": 3}, "sunlight_absorbed_by_an_opaque_piece_percent": 66, "daylight_through_a_10_nm_film_percent": 44, "width_of_hyperbolic_range_eV": 0.0, "absorption_of_a_small_sphere_in_water_um2_per_um3": {"400 to 700 nm": 14, "700 to 1350 nm": 4.0}, "mean_interband_ε2_from_800_to_2500_nm": 6.8}, "structure": {"cell": {"a": 3.235, "c": 15.846}, "sites": [["Sc", "6c", 0, 0, 0.2536], ["C", "3a", 0, 0, 0], ["O", "3b", 0, 0, 0.5]], "relaxed_in": "r²SCAN", "starting_structure": "a calculated one from the Materials Project"}, "ground_state": {"method": "r²SCAN", "program": "dft", "energy_above_hull_meV_per_atom": 20, "magnetic_order": "none"}, "notes_on_the_results": {"notes": ["In this method it is a semimetal, whose few free carriers depend on how the Fermi level is smeared. Their plasma energy comes out about 0.4 eV (0.5 across c and 0.4 along c), which is too rough to count as a value, and the plasmon gets none either.", "Up to 8 eV, the mean ε₂ of the transitions between bands has local peaks of 9.3 at 2.5 eV and 9.7 at 5.8 eV. It first reaches 1 at 0.46 eV.", "At 633 nm, depending on the polarisation, it reflects 34% across c and 31% along c, a contrast of 3 points.", "Between 0.5 and 5 eV, a small sphere of it in water absorbs with its most prominent peak at 3.08 eV, where its cross-section for each volume is 24 μm² per μm³ and ε is 2.2 + 5.7i for the polarisation that absorbs most. The sphere's plasmon needs ε₁ near −3.5 and a small ε₂.", "From 6.22 eV to 7.10 eV, ε₁ is negative for one polarisation and positive for another, and that is the widest of several such stretches. But to count as hyperbolic it has to be larger in size than ε₂ in both, and no such range is 0.05 eV wide. Within that stretch it comes nearest at 7.00 eV, where ε is −0.74 + 4.4i across c and 1.1 + 4.3i along c.", "The remaining notes are on the crystal's structure and ground state.", "The crystal lies 20 meV per atom above another structure of this formula, one from our own calculations in space group I4_1/amd.", "The ground state's bands, in r²SCAN, touch or overlap only slightly, and that functional can close a real gap."]}, "run_times": {"this_property": ["r²SCAN single point with independent-particle optics (4 atoms, 1,323 k-points, 27 empty bands): 3.6 min on 4 vCPUs (AMD EPYC)."]}}